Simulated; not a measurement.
{"material": "amorphous SiO₂/largely crystalline HfO₂ with an oxide layer of 50% Al and 50% Sc", "family": "dipole layers between amorphous silica and largely crystalline hafnia", "design": {"dopant": "Sc", "codopant": "Al", "share": 50}, "added_cations_1e14_per_cm2": {"Al": 3.63, "Sc": 3.63}, "method": "Learned potentials made this structure. NEP89 quenched the two films, and PET-MAD relaxed them, and then, with every mass set to 25 u, melted the middle of the stack at 5000 K, held it at 3200 K for 4.5 ps, cooled it to 1400 K in 9 ps and then to 100 K, and relaxed it. r²SCAN at 500 eV (PAW, Γ point, dipole correction) then relaxed it for up to 12 steps, towards 0.12 eV/Å. Atoms tagged 0 stayed where the potentials put them, and those tagged 2 moved as one body. The undoped stacks' and crystalline oxides' values were calculated beforehand in the DFT code, with the same PAW files. A threshold shift is the vacuum step of a blank, which is the same stack with a layer of HfO₂, less this stack's.", "check_against_measurements": "This method missed its check: for six elements, differences between mean shifts were 0.32 V off, where 0.25 was allowed and predicting no change gives 0.44. That supports a large change's direction, and not its size. The other quantities are unchecked. Measured with Al alone, in other stacks: +40 mV for each 10¹⁴/cm² (Suarez-Segovia et al., IEEE Electron Device Letters), and +0.12 V for 0.56 nm of its oxide (Zheng et al., IEEE Transactions on Electron Devices, 2022). Measured with Sc alone, in other stacks: −0.05 V for a whole film of its oxide, with fixed charge taken out (Adachi et al., ECS Transactions 11(4), 157, 2007).", "limits": "There is no silicon channel, gate metal or fixed charge, and the layer was put at the interface by hand. The potentials have no explicit long-range electrostatics. PET-MAD's energies favour large dipoles more than r²SCAN's do, so it probably exaggerates differences between layers. The slab's free faces can set its gap. The melt's height is fixed by an assumed volume for each oxide, which the added thickness mostly repeats.", "note": "This is one small glass. Its step scatters from glass to glass by 0.6 to 1.2 V, depending on the layer, so only the mean of many is a prediction. A state's shares are as the DFT code divides it among the atoms, and another division would give other shares.", "zero_of_the_shifts": "The blank only adds HfO₂ to HfO₂, which should shift nothing, yet its vacuum step lies 0.26 ± 0.05 V from that of the stack with no layer, for an unknown cause. So the zero of these shifts is unsure by about that much, and those from the blank were mostly more negative than the measured ones. This layer's mean shift is negative from the blank and positive from the stack with no layer, so the calculation doesn't show which way it moves a threshold.", "threshold_shift_of_all_cells_V": {"mean": -0.108, "standard_error": 0.071, "cells": 127, "mean_from_the_stack_with_no_layer": 0.156}, "r2SCAN": {"vacuum_step_hafnia_less_silica_eV": -0.869, "slab_gap_eV": 4.086, "highest_filled_state_shares": {"O": 0.96, "Si": 0.0, "Hf": 0.04, "Sc": 0.0, "Al": 0.0}, "lowest_empty_state_shares": {"O": 0.41, "Si": 0.0, "Hf": 0.49, "Sc": 0.09, "Al": 0.01}, "threshold_shift_V": -0.138, "largest_force_left_eV_per_angstrom": 0.069, "dopants": {"Al": {"effective_coordination_number": 4.43, "oxygen_bond_angstrom": 1.799, "share_of_its_oxygens_on_Si": 0.38, "share_of_its_oxygens_on_Hf": 0.56}, "Sc": {"effective_coordination_number": 4.69, "oxygen_bond_angstrom": 2.042, "share_of_its_oxygens_on_Si": 0.29, "share_of_its_oxygens_on_Hf": 0.59}}, "Si_O_Si_bridges": 43, "oxygens_on_one_Si": 10, "O_O_bonds": 0}, "structure_from_the_learned_potentials": {"cell_angstrom": [10.5, 10.5, 29.0], "elements": "O Si O Si O O O O O O Si O Si O O O O Si O Si O O O Si O O Si O O O O Si Si Si O O Si O Si O O O O O O O Si Si Si O Si O Si Si O Si O O O O Si O Si Si O O O O O O Si O O Hf O O Hf Hf Hf Hf O Hf O O Hf O Hf Hf Hf Hf O Hf O O O Hf O O Hf Hf O O O O O O O O O O O Hf Hf O O O O O Hf O Hf Hf O Hf Hf O O O Hf O O O O O O O Hf O O O O O O O Sc O O O O O Al Sc O Al Sc O O O O O Al Sc O Al", "tags": "01110011101001001010010001100110000011100011000111010000011110111111101121121222211212222111122112211222212212121121222121121112222112111112121111111111111111111111", "positions_angstrom": [[3.092, 1.121, 7.797], [10.492, 9.042, 11.151], [5.424, 5.79, 9.857], [6.495, 0.111, 10.639], [2.183, 6.984, 6.006], [3.866, 6.94, 8.047], [1.377, 2.098, 9.861], [9.629, 8.022, 10.201], [2.764, 10.316, 12.119], [9.058, 6.115, 8.715], [3.503, 9.907, 10.734], [5.565, 9.463, 7.639], [1.804, 0.98, 8.763], [0.381, 5.65, 10.7], [3.583, 2.873, 5.983], [0.832, 9.074, 6.645], [7.17, 3.996, 10.618], [8.568, 6.41, 7.205], [2.433, 10.223, 9.583], [7.041, 9.083, 8.201], [3.903, 4.361, 8.28], [10.262, 9.068, 12.722], [1.005, 6.893, 8.318], [4.42, 4.039, 6.766], [9.868, 6.897, 6.316], [5.828, 6.251, 14.354], [6.462, 9.933, 13.6], [9.535, 0.22, 5.637], [8.294, 2.97, 8.266], [0.353, 7.72, 14.994], [4.881, 0.212, 10.554], [8.001, 0.454, 6.169], [0.483, 0.132, 6.371], [3.167, 1.306, 6.192], [6.786, 10.088, 5.431], [8.024, 4.979, 6.582], [2.617, 7.361, 11.138], [7.093, 6.272, 11.981], [6.144, 5.166, 11.18], [7.524, 7.674, 7.447], [7.779, 2.079, 5.991], [0.487, 0.898, 7.818], [6.975, 9.272, 9.822], [9.429, 0.83, 14.581], [7.997, 10.326, 7.698], [5.934, 3.531, 6.973], [3.774, 6.914, 6.402], [7.972, 2.792, 9.876], [3.434, 0.161, 13.548], [3.904, 8.32, 10.955], [7.532, 3.424, 6.914], [2.112, 6.672, 12.525], [3.947, 5.738, 9.153], [5.308, 9.598, 6.042], [4.627, 8.132, 5.691], [0.841, 7.464, 6.794], [4.285, 0.281, 5.624], [7.101, 1.442, 9.988], [6.937, 0.138, 12.217], [10.353, 0.09, 10.627], [0.226, 1.648, 10.916], [4.343, 5.45, 5.938], [10.342, 6.687, 9.528], [7.052, 6.859, 13.493], [4.839, 9.851, 13.633], [8.278, 6.274, 14.457], [4.996, 4.743, 12.22], [2.844, 6.019, 10.258], [9.353, 2.555, 10.774], [1.712, 0.873, 5.56], [1.122, 5.367, 12.159], [2.953, 3.726, 15.072], [3.644, 3.021, 21.562], [6.045, 9.904, 16.904], [3.517, 1.755, 13.661], [8.844, 8.268, 23.516], [4.044, 5.15, 14.009], [10.141, 3.016, 23.145], [2.23, 8.269, 22.044], [4.893, 3.017, 23.146], [6.365, 10.017, 21.754], [8.25, 1.526, 16.081], [7.33, 8.245, 19.892], [8.894, 6.516, 21.559], [8.408, 9.884, 19.346], [8.844, 1.27, 23.516], [10.141, 6.516, 23.144], [10.142, 10.016, 23.145], [7.478, 1.267, 22.041], [9.769, 2.327, 19.539], [2.958, 9.766, 17.786], [2.824, 3.12, 19.082], [2.324, 10.205, 14.674], [8.893, 10.016, 21.559], [3.595, 8.27, 23.52], [4.448, 2.585, 16.262], [8.302, 3.266, 14.953], [3.595, 4.774, 23.521], [2.229, 4.77, 22.045], [2.869, 6.409, 18.982], [1.667, 7.373, 17.59], [0.786, 4.767, 23.567], [3.595, 1.27, 23.519], [8.845, 4.768, 23.517], [1.116, 6.519, 21.756], [9.646, 8.505, 18.663], [8.895, 3.017, 21.558], [6.038, 8.266, 23.565], [7.738, 1.492, 19.841], [6.366, 3.016, 21.756], [2.576, 2.039, 17.069], [4.892, 10.016, 23.146], [0.91, 9.189, 18.32], [6.428, 8.013, 17.195], [6.037, 1.267, 23.567], [6.906, 5.014, 17.398], [1.116, 3.017, 21.757], [1.116, 10.019, 21.756], [7.479, 4.767, 22.041], [5.571, 10.328, 18.788], [2.228, 1.268, 22.045], [6.664, 6.674, 18.731], [6.451, 2.195, 16.747], [7.478, 8.268, 22.041], [3.791, 10.07, 19.53], [0.801, 3.16, 18.608], [4.772, 3.047, 18.376], [3.644, 10.018, 21.561], [4.892, 6.516, 23.145], [6.365, 6.516, 21.754], [3.645, 6.52, 21.561], [7.243, 4.787, 19.832], [3.082, 6.491, 15.09], [0.787, 8.267, 23.569], [0.739, 1.945, 12.426], [2.687, 1.208, 19.861], [6.822, 3.249, 18.606], [2.338, 4.816, 20.032], [7.099, 8.453, 13.554], [0.787, 1.266, 23.569], [2.395, 8.407, 19.85], [6.037, 4.766, 23.567], [4.769, 6.675, 18.938], [0.773, 10.201, 16.616], [7.035, 4.797, 15.449], [2.203, 4.208, 12.559], [7.954, 10.451, 17.419], [0.716, 2.768, 14.821], [0.409, 5.423, 15.91], [10.283, 0.459, 19.305], [2.081, 2.798, 13.638], [9.705, 2.635, 13.654], [1.407, 8.319, 10.744], [2.547, 0.302, 16.416], [1.36, 3.757, 16.497], [2.785, 4.781, 17.644], [4.407, 0.556, 16.117], [6.898, 0.114, 15.02], [8.754, 2.707, 17.834], [5.361, 3.891, 15.013], [1.608, 6.796, 15.925], [0.261, 9.705, 14.529], [10.376, 5.175, 13.18], [10.024, 6.197, 14.567]]}, "structure_after_r2SCAN": {"cell_angstrom": [10.5, 10.5, 29.0], "elements": "O Si O Si O O O O O O Si O Si O O O O Si O Si O O O Si O O Si O O O O Si Si Si O O Si O Si O O O O O O O Si Si Si O Si O Si Si O Si O O O O Si O Si Si O O O O O O Si O O Hf O O Hf Hf Hf Hf O Hf O O Hf O Hf Hf Hf Hf O Hf O O O Hf O O Hf Hf O O O O O O O O O O O Hf Hf O O O O O Hf O Hf Hf O Hf Hf O O O Hf O O O O O O O Hf O O O O O O O Sc O O O O O Al Sc O Al Sc O O O O O Al Sc O Al", "tags": "01110011101001001010010001100110000011100011000111010000011110111111101121121222211212222111122112211222212212121121222121121112222112111112121111111111111111111111", "positions_angstrom": [[3.092, 1.121, 7.797], [10.398, 9.033, 11.116], [5.403, 5.78, 9.863], [6.386, 0.061, 10.607], [2.183, 6.984, 6.006], [3.866, 6.94, 8.047], [1.364, 2.074, 9.882], [9.617, 8.057, 10.077], [2.631, 10.436, 12.036], [9.058, 6.115, 8.715], [3.403, 9.893, 10.717], [5.565, 9.463, 7.639], [1.804, 0.98, 8.763], [0.346, 5.665, 10.665], [3.583, 2.873, 5.983], [0.832, 9.074, 6.645], [7.041, 3.889, 10.604], [8.568, 6.41, 7.205], [2.359, 10.15, 9.522], [7.041, 9.083, 8.201], [3.903, 4.361, 8.28], [10.0, 9.03, 12.645], [1.005, 6.893, 8.318], [4.42, 4.039, 6.766], [9.868, 6.897, 6.316], [5.492, 6.105, 14.293], [6.17, 9.764, 13.522], [9.535, 0.22, 5.637], [8.294, 2.97, 8.266], [0.039, 7.527, 14.951], [4.782, 0.181, 10.468], [8.001, 0.454, 6.169], [0.483, 0.132, 6.371], [3.167, 1.306, 6.192], [6.786, 10.088, 5.431], [8.024, 4.979, 6.582], [2.562, 7.315, 11.164], [6.941, 6.095, 12.02], [5.997, 5.036, 11.185], [7.524, 7.674, 7.447], [7.779, 2.079, 5.991], [0.487, 0.898, 7.818], [6.932, 9.235, 9.819], [9.068, 0.582, 14.545], [7.997, 10.326, 7.698], [5.934, 3.531, 6.973], [3.774, 6.914, 6.402], [7.898, 2.739, 9.852], [3.153, 0.017, 13.564], [3.818, 8.322, 11.021], [7.532, 3.424, 6.914], [2.102, 6.542, 12.528], [3.947, 5.738, 9.153], [5.308, 9.598, 6.042], [4.627, 8.132, 5.691], [0.841, 7.464, 6.794], [4.285, 0.281, 5.624], [7.047, 1.375, 9.97], [6.732, 0.038, 12.209], [10.307, 0.067, 10.566], [0.161, 1.615, 10.879], [4.343, 5.45, 5.938], [10.333, 6.696, 9.495], [6.769, 6.693, 13.509], [4.546, 9.68, 13.526], [7.95, 6.081, 14.492], [4.786, 4.608, 12.142], [2.813, 6.026, 10.224], [9.279, 2.508, 10.74], [1.712, 0.873, 5.56], [0.978, 5.332, 12.149], [2.546, 3.648, 15.031], [3.092, 2.679, 21.435], [5.616, 9.571, 16.784], [3.201, 1.605, 13.906], [8.293, 7.926, 23.389], [3.693, 5.046, 13.934], [9.59, 2.674, 23.018], [1.678, 7.927, 21.917], [4.342, 2.675, 23.019], [5.813, 9.675, 21.627], [7.814, 1.293, 16.004], [6.852, 7.914, 19.777], [8.342, 6.174, 21.432], [7.906, 9.569, 19.218], [8.292, 0.928, 23.389], [9.589, 6.174, 23.017], [9.591, 9.674, 23.018], [6.927, 0.925, 21.914], [9.289, 2.033, 19.437], [2.538, 9.424, 17.683], [2.391, 2.778, 18.966], [1.985, 9.95, 14.567], [8.342, 9.674, 21.432], [3.044, 7.928, 23.393], [4.011, 2.306, 16.011], [7.932, 3.009, 14.811], [3.043, 4.432, 23.394], [1.677, 4.428, 21.918], [2.382, 6.098, 18.946], [1.191, 7.092, 17.569], [0.234, 4.425, 23.44], [3.043, 0.928, 23.392], [8.293, 4.427, 23.39], [0.564, 6.177, 21.629], [9.166, 8.236, 18.487], [8.343, 2.675, 21.431], [5.486, 7.924, 23.438], [7.232, 1.181, 19.71], [5.815, 2.674, 21.629], [2.175, 1.768, 16.91], [4.341, 9.674, 23.019], [0.447, 8.934, 18.261], [6.008, 7.688, 17.071], [5.485, 0.925, 23.44], [6.461, 4.723, 17.297], [0.564, 2.675, 21.63], [0.564, 9.677, 21.629], [6.928, 4.425, 21.914], [5.15, 9.967, 18.67], [1.676, 0.926, 21.918], [6.169, 6.359, 18.611], [6.012, 2.011, 16.57], [6.927, 7.926, 21.914], [3.359, 9.714, 19.42], [0.346, 2.798, 18.486], [4.309, 2.732, 18.245], [3.092, 9.676, 21.434], [4.34, 6.174, 23.018], [5.813, 6.175, 21.627], [3.093, 6.178, 21.434], [6.697, 4.467, 19.732], [2.767, 6.333, 15.108], [0.235, 7.925, 23.442], [0.572, 1.849, 12.421], [2.226, 0.849, 19.715], [6.322, 2.94, 18.487], [1.831, 4.451, 19.925], [6.815, 8.292, 13.503], [0.235, 0.924, 23.442], [1.885, 8.12, 19.764], [5.485, 4.424, 23.44], [4.273, 6.45, 18.846], [0.389, 9.971, 16.551], [6.657, 4.534, 15.355], [1.979, 4.1, 12.542], [7.485, 10.188, 17.308], [0.331, 2.586, 14.757], [0.044, 5.217, 15.851], [9.786, 0.164, 19.221], [1.743, 2.697, 13.648], [9.348, 2.29, 13.586], [1.344, 8.302, 10.883], [2.164, 0.012, 16.347], [0.92, 3.527, 16.462], [2.327, 4.52, 17.586], [4.011, 0.229, 16.035], [6.517, -0.064, 14.949], [8.296, 2.426, 17.729], [4.964, 3.707, 14.874], [1.264, 6.568, 15.903], [-0.078, 9.487, 14.515], [10.188, 5.215, 13.089], [9.692, 6.027, 14.537]]}, "run_times": ["melt and quench of 2 cells with the learned potential PET-MAD, 64 runs (164 atoms): 2,060 to 5,225 s each on 4 vCPUs (AMD EPYC, Intel Xeon).", "r²SCAN relaxation, 128 runs (164 atoms): 98 to 963 s each on 16 vCPUs (AMD EPYC, Intel Xeon).", "HSE06 single point, 4 runs (164 atoms): 377 to 1,376 s each on 16 vCPUs (AMD EPYC, Intel Xeon)."]}